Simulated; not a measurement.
{"formula": "C7H7N5S", "space_group": "C2/c", "property": "Bader charges", "method": {"name": "r²SCAN+rVV10, with Bader's analysis of the density", "program": "our DFT code", "known_error": "In our tests on over 100 crystals, our DFT code's and VASP's mean charges of an element differed by 0.01 e in the median, and by about 0.3 e at most, in perchlorates, where our DFT code's match a calculation with all the electrons."}, "notes": ["Sites are numbered by element in the order of the structure's list, and are given only where an element's atoms differ by 0.05 e or more.", "A Bader charge is not an oxidation state: in a salt it's usually smaller, and in an alloy it also counts how the atoms share the space.", "Our own script averages the atoms' charges, and gives any maximum of the density on a bond between two like atoms of a non-metal or metalloid to those atoms.", "The remaining notes are on the crystal's structure and ground state.", "In a crystal of molecules, the gap in r²SCAN+rVV10 was typically 35 to 45% narrower than by G₀W₀ in our tests."], "structure": {"cell": {"a": 7.485, "b": 14.607, "c": 14.845, "beta": 95.81}, "sites": [["C", "8f", 0.007, 0.208, 0.027], ["C", "8f", 0.011, 0.3565, 0.5229], ["C", "8f", 0.0721, 0.2294, 0.3959], ["C", "8f", 0.092, 0.3848, 0.4475], ["C", "8f", 0.1236, 0.32, 0.382], ["C", "8f", 0.1851, 0.0912, 0.8174], ["C", "8f", 0.2079, 0.3395, 0.2999], ["H", "8f", -0.0127, 0.4052, 0.5756], ["H", "8f", 0.0471, 0.1382, 0.0133], ["H", "8f", 0.0944, 0.1767, 0.3472], ["H", "8f", 0.1216, 0.2214, 0.8747], ["H", "8f", 0.1323, 0.4553, 0.4418], ["H", "8f", 0.1731, 0.4499, 0.7403], ["H", "8f", 0.1813, 0.0319, 0.1712], ["N", "8f", 0.0382, 0.2703, 0.9639], ["N", "8f", 0.173, 0.1829, 0.8221], ["N", "8f", 0.1994, 0.4908, 0.796], ["N", "8f", 0.236, 0.2259, 0.7512], ["N", "8f", 0.2373, 0.4232, 0.2618], ["S", "8f", 0.1296, 0.0108, 0.8899]], "relaxed_in": "r²SCAN+rVV10", "starting_structure": "a measured one from the Crystallography Open Database"}, "values": {"mean_charges_e": {"C": 0.4, "H": 0.25, "N": -0.9, "S": -0.04}, "charges_of_unlike_sites_e": {"C1": 0.52, "C2": 0.57, "C3": -0.01, "C4": -0.01, "C5": 0.0, "C6": 0.65, "C7": 1.04, "H1": 0.08, "H2": 0.1, "H3": 0.11, "H4": 0.56, "H5": 0.1, "H6": 0.42, "H7": 0.42, "N1": -1.33, "N2": -0.87, "N3": -0.68, "N4": -0.71, "N5": -0.93}, "mean_basin_volumes_Å3": {"C": 9.2, "H": 5.1, "N": 13.4, "S": 31.2}}, "ground_state": {"method": "r²SCAN+rVV10", "program": "our DFT code", "energy_above_hull_meV_per_atom": 242, "magnetic_order": "none"}, "run_times": {"this_property": ["Our DFT code, r²SCAN+rVV10 single point with Bader charges (80 atoms, 60 k-points): 71 s on 16 vCPUs (Intel Xeon)."]}}